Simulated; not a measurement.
{"material": "amorphous Al₀.₅Si₀.₅O₀.₇N₀.₇ on Si", "family": "amorphous insulators on silicon, germanium and other cubic channels", "design": {"channel": "Si", "host": "Al", "guest": "Si", "share": 0.5, "nitrogen": 0.5}, "what": "one periodic stack of amorphous Al₀.₅Si₀.₅O₀.₇N₀.₇ and Si(001), with two interfaces", "formula": "Al30N48O49Si118", "method": "A stack is periodic, with two abrupt interfaces on Si(001), and has no native oxide, interlayer, hydrogen or fixed charge. The insulator has just enough extra anions to take the electrons of the faces' cut bonds. The insulator was melted and quenched between the faces by the learned potential PET-MAD, with every mass set to 25 u, under restraints that keep the channel whole, its back bonds free of anions, the anions apart and the film unpolarised. Then r²SCAN relaxed it for up to about eight steps at one k-point, with the channel's inner planes held, and lined up the two sides by the potentials at their atoms. The insulator's edges are medians over 6 cells of the glass alone, which PET-MAD quenched and r²SCAN relaxed. They are from PBE0 with 1/ε∞ of exact exchange, in one snapshot of PET-MAD's zero-point and 300 K vibrations. The channel's edges are HSE06's at r²SCAN's lattice, with the valence edge raised as spin–orbit coupling raises r²SCAN's. The code is our DFT code, but for the channel's lattice and spin–orbit shift and the glass's ε∞, which are VASP's.", "check_against_measurements": {"summary": "This method failed its check, against internal photoemission from one group on 12 channels and photoemission from seven groups on silicon. Between channels, a change in the insulator's conduction edge over the channel's valence edge was 0.68 eV off (root mean square), where 0.5 was allowed and predicting no change gives 0.70. A change of insulator was 0.69 eV off for electrons, against 0.64, and 0.87 for holes, against 0.92. Without silica, both were about twice as far off as predicting no change. Against internal photoemission, the conduction edges of insulators other than silica lay 0.5 eV too low on silicon, on average, and 0.5 eV too high on germanium. Barriers for holes were 0.7 eV too high on average, and Al₂O₃'s and HfO₂'s on silicon 0.9 to 2.3 eV too high. Nine of the alloy channels weren't compared, SiGe among them. The channel's gap, which the barrier for electrons subtracts, is unchecked, as are the density, the permittivity and the bonds.", "properties": {}}, "caveats": ["The potential feels no long-range field, and it sets where the ions near the interface end up, and so the interface's dipole. Melting eight pairs again in r²SCAN moved their mean barriers by up to 0.7 eV, and the standard errors leave that out.", "A stack has a gap if r²SCAN gives it over 0.3 eV at its one k-point. The others are averaged in, and the mean is unsound if they are the majority.", "By our own rule, a cell is partly crystallised if its cations' strongest Bragg peak is over half a perfect crystal's. Glassy ones have 0.15 to 0.4 of it, and some lie between.", "The hybrid's gaps of these glasses can miss those of real films by about 2 eV either way. Silica's is 9.9 eV against a measured 8.9 (Afanas'ev and Stesmans, 2000)."], "against_photoemission": "This very pair wasn't compared. In the check's Si₀.₅₇Hf₀.₄₃O₁.₂₆N₀.₄₉ on Si, the insulator's conduction edge over the channel's valence edge is 0.38 eV above one group's measured value, and the barrier for holes is 0.60 eV above one group's measured value. Nitrogen moves the valence edge, and this design may miss by another amount.", "this_stack": {"electron_barrier_ev": 1.615, "hole_barrier_ev": 3.124, "r2scan_gap_at_one_k_point_ev": 0.145}, "mean_of_all_stacks": {"electron_barrier_ev": 1.445, "hole_barrier_ev": 3.295, "percent_with_a_gap": 50.0}, "partly_crystallised": false, "strongest_bragg_peak_of_the_cations": 0.188, "mean_atom_of_the_channel_faces": {"bonds_to_insulator_anions": 1.812, "bonds_to_insulator_cations": 0.25, "bonds_along_the_face": 0.125, "share_with_under_four_bonds": 0.062}, "largest_force_left_ev_angstrom": 0.143, "quench_ps": 13.8, "structure_from_learned_potential": {"lattice_angstrom": [[10.88, 0.0, 0.0], [0.0, 10.88, 0.0], [0.0, 0.0, 32.216]], "sites_fractional": [["Si", 0.0197, 0.006, 0.4227], ["Si", 0.2116, 0.2341, 0.4261], ["Si", 0.9932, 0.5201, 0.4179], ["Si", 0.2951, 0.7933, 0.4275], ["Si", 0.4779, 0.0089, 0.4166], ["Si", 0.7133, 0.1971, 0.4278], ["Si", 0.5123, 0.5176, 0.4249], ["Si", 0.7157, 0.7294, 0.4252], ["Si", 0.1156, 0.3787, 0.3822], ["Si", 0.3578, 0.1393, 0.378], ["Si", 0.1323, 0.8682, 0.3826], ["Si", 0.3784, 0.6332, 0.3832], ["Si", 0.6231, 0.365, 0.3867], ["Si", 0.8689, 0.1135, 0.3837], ["Si", 0.6127, 0.8735, 0.3811], ["Si", 0.8608, 0.6354, 0.3797], ["Si", 0.9915, 0.2481, 0.3398], ["Si", 0.2467, 0.9986, 0.3376], ["Si", 0.0017, 0.7504, 0.3389], ["Si", 0.2488, 0.5034, 0.3405], ["Si", 0.4987, 0.2528, 0.3388], ["Si", 0.7459, 0.9945, 0.339], ["Si", 0.4985, 0.7486, 0.337], ["Si", 0.7448, 0.4935, 0.3399], ["Si", 0.125, 0.125, 0.2955], ["Si", 0.375, 0.375, 0.2955], ["Si", 0.125, 0.625, 0.2955], ["Si", 0.375, 0.875, 0.2955], ["Si", 0.625, 0.125, 0.2955], ["Si", 0.875, 0.375, 0.2955], ["Si", 0.625, 0.625, 0.2955], ["Si", 0.875, 0.875, 0.2955], ["Si", 0.0, 0.0, 0.2533], ["Si", 0.25, 0.25, 0.2533], ["Si", 0.0, 0.5, 0.2533], ["Si", 0.25, 0.75, 0.2533], ["Si", 0.5, 0.0, 0.2533], ["Si", 0.75, 0.25, 0.2533], ["Si", 0.5, 0.5, 0.2533], ["Si", 0.75, 0.75, 0.2533], ["Si", 0.125, 0.375, 0.2111], ["Si", 0.375, 0.125, 0.2111], ["Si", 0.125, 0.875, 0.2111], ["Si", 0.375, 0.625, 0.2111], ["Si", 0.625, 0.375, 0.2111], ["Si", 0.875, 0.125, 0.2111], ["Si", 0.625, 0.875, 0.2111], ["Si", 0.875, 0.625, 0.2111], ["Si", 0.0, 0.25, 0.1689], ["Si", 0.25, 0.0, 0.1689], ["Si", 0.0, 0.75, 0.1689], ["Si", 0.25, 0.5, 0.1689], ["Si", 0.5, 0.25, 0.1689], ["Si", 0.75, 0.0, 0.1689], ["Si", 0.5, 0.75, 0.1689], ["Si", 0.75, 0.5, 0.1689], ["Si", 0.125, 0.125, 0.1266], ["Si", 0.375, 0.375, 0.1266], ["Si", 0.125, 0.625, 0.1266], ["Si", 0.375, 0.875, 0.1266], ["Si", 0.625, 0.125, 0.1266], ["Si", 0.875, 0.375, 0.1266], ["Si", 0.625, 0.625, 0.1266], ["Si", 0.875, 0.875, 0.1266], ["Si", 0.0098, 0.9956, 0.0832], ["Si", 0.2565, 0.2446, 0.0862], ["Si", 0.0016, 0.4984, 0.0835], ["Si", 0.2523, 0.7528, 0.0826], ["Si", 0.5054, 0.9976, 0.0832], ["Si", 0.7583, 0.248, 0.0826], ["Si", 0.5039, 0.4987, 0.0862], ["Si", 0.7535, 0.7517, 0.0867], ["Si", 0.1377, 0.3721, 0.0454], ["Si", 0.3888, 0.1324, 0.042], ["Si", 0.1399, 0.8816, 0.0364], ["Si", 0.3919, 0.6322, 0.0444], ["Si", 0.6415, 0.391, 0.0434], ["Si", 0.8941, 0.1262, 0.0408], ["Si", 0.645, 0.8823, 0.0426], ["Si", 0.8779, 0.6344, 0.0437], ["Si", 0.0479, 0.2296, 0.9996], ["Si", 0.2612, 0.0321, 0.9936], ["Si", 0.9743, 0.7781, 0.9997], ["Si", 0.2773, 0.4891, 0.0075], ["Si", 0.4949, 0.289, 0.0048], ["Si", 0.7844, 0.9917, 0.9967], ["Si", 0.5541, 0.7237, 0.0041], ["Si", 0.7212, 0.5572, 0.0012], ["N", 0.7865, 0.2065, 0.7492], ["O", 0.027, 0.5836, 0.5595], ["N", 0.1709, 0.02, 0.5275], ["O", 0.3491, 0.0997, 0.777], ["Al", 0.7886, 0.3769, 0.6512], ["Al", 0.0828, 0.9577, 0.6399], ["Si", 0.1586, 0.6686, 0.9424], ["N", 0.6767, 0.2382, 0.6667], ["Al", 0.023, 0.0319, 0.7119], ["Si", 0.8571, 0.2411, 0.5152], ["O", 0.897, 0.3932, 0.5213], ["Si", 0.0481, 0.1529, 0.8354], ["O", 0.0111, 0.582, 0.7451], ["O", 0.407, 0.7912, 0.8924], ["N", 0.0446, 0.1856, 0.8885], ["Al", 0.1561, 0.6363, 0.6573], ["N", 0.5072, 0.9678, 0.8236], ["O", 0.595, 0.1123, 0.8953], ["Si", 0.3863, 0.8451, 0.9404], ["O", 0.5676, 0.0168, 0.5149], ["N", 0.8715, 0.8788, 0.9744], ["O", 0.1173, 0.1175, 0.4325], ["Si", 0.304, 0.4145, 0.6431], ["Al", 0.476, 0.6103, 0.7816], ["Si", 0.7946, 0.8759, 0.6567], ["Si", 0.2894, 0.2314, 0.7887], ["O", 0.2238, 0.7393, 0.6883], ["Al", 0.1606, 0.2124, 0.5192], ["O", 0.9648, 0.7825, 0.8088], ["O", 0.7634, 0.0562, 0.8154], ["Al", 0.2893, 0.916, 0.4972], ["N", 0.6807, 0.8631, 0.6958], ["N", 0.8182, 0.6045, 0.8192], ["O", 0.1862, 0.3959, 0.8663], ["O", 0.1877, 0.5514, 0.9729], ["Si", 0.9217, 0.5691, 0.7055], ["O", 0.3957, 0.3437, 0.6112], ["O", 0.2953, 0.5126, 0.5306], ["O", 0.988, 0.1692, 0.5073], ["N", 0.3377, 0.5427, 0.7585], ["Si", 0.3956, 0.216, 0.5849], ["N", 0.5842, 0.1065, 0.4397], ["Al", 0.7663, 0.9964, 0.7628], ["N", 0.2637, 0.3041, 0.7413], ["Si", 0.5417, 0.9498, 0.7048], ["O", 0.8896, 0.9421, 0.5498], ["O", 0.6261, 0.6103, 0.4368], ["N", 0.2265, 0.5324, 0.6212], ["O", 0.8068, 0.6313, 0.54], ["N", 0.4198, 0.896, 0.7354], ["O", 0.6336, 0.7279, 0.8448], ["N", 0.8627, 0.4234, 0.7008], ["Al", 0.1107, 0.073, 0.9229], ["O", 0.5828, 0.6807, 0.7486], ["O", 0.1837, 0.8863, 0.6052], ["Al", 0.9324, 0.5563, 0.5145], ["O", 0.1018, 0.5714, 0.8197], ["N", 0.3741, 0.9111, 0.5481], ["Si", 0.5873, 0.1484, 0.491], ["Al", 0.4445, 0.1309, 0.9228], ["N", 0.8563, 0.4543, 0.6067], ["N", 0.8196, 0.2122, 0.6666], ["N", 0.931, 0.9481, 0.6708], ["N", 0.3751, 0.6963, 0.8211], ["N", 0.1969, 0.3019, 0.6581], ["N", 0.7414, 0.2049, 0.4837], ["Si", 0.5189, 0.8805, 0.5323], ["Al", 0.4869, 0.8109, 0.8425], ["O", 0.7484, 0.8362, 0.7759], ["N", 0.513, 0.8142, 0.9658], ["Al", 0.9623, 0.6194, 0.7948], ["O", 0.3587, 0.2564, 0.9022], ["O", 0.9229, 0.2347, 0.8204], ["N", 0.3433, 0.004, 0.9444], ["Al", 0.1718, 0.4959, 0.5684], ["Al", 0.3796, 0.631, 0.5018], ["O", 0.8508, 0.8143, 0.8856], ["N", 0.1448, 0.125, 0.9763], ["N", 0.9604, 0.451, 0.8926], ["Si", 0.9598, 0.2965, 0.9106], ["O", 0.844, 0.2321, 0.5668], ["Si", 0.1614, 0.2637, 0.7061], ["Al", 0.8803, 0.091, 0.6332], ["Al", 0.6125, 0.0901, 0.8395], ["Si", 0.4608, 0.0004, 0.7739], ["O", 0.4354, 0.4974, 0.4701], ["N", 0.3725, 0.9251, 0.4469], ["N", 0.3866, 0.3935, 0.9868], ["O", 0.506, 0.2672, 0.5011], ["O", 0.7625, 0.7667, 0.471], ["N", 0.5153, 0.7307, 0.5128], ["Al", 0.3224, 0.0482, 0.659], ["N", 0.5473, 0.2515, 0.9535], ["N", 0.5695, 0.5012, 0.812], ["N", 0.3893, 0.3133, 0.8202], ["Si", 0.9316, 0.3591, 0.5738], ["Al", 0.8832, 0.6216, 0.5942], ["Si", 0.538, 0.3535, 0.8008], ["N", 0.7945, 0.2943, 0.9137], ["O", 0.1666, 0.8191, 0.7695], ["Si", 0.046, 0.9003, 0.793], ["Si", 0.7843, 0.8932, 0.5805], ["N", 0.595, 0.0516, 0.7447], ["O", 0.9968, 0.6135, 0.6633], ["Al", 0.3677, 0.3587, 0.5001], ["N", 0.1857, 0.9963, 0.6902], ["N", 0.6444, 0.2503, 0.8203], ["Si", 0.2533, 0.9795, 0.5728], ["N", 0.233, 0.2904, 0.4739], ["Al", 0.4365, 0.3842, 0.9335], ["O", 0.2677, 0.7442, 0.4782], ["Al", 0.6222, 0.2199, 0.7256], ["Si", 0.3803, 0.4154, 0.7322], ["Si", 0.7873, 0.2087, 0.8026], ["O", 0.9916, 0.3043, 0.9604], ["N", 0.7398, 0.9969, 0.62], ["N", 0.8246, 0.775, 0.615], ["N", 0.0128, 0.7165, 0.9519], ["O", 0.9993, 0.5569, 0.4664], ["Si", 0.0963, 0.515, 0.8696], ["O", 0.0488, 0.9327, 0.9167], ["Si", 0.3326, 0.3683, 0.8657], ["Al", 0.6048, 0.1086, 0.6313], ["N", 0.4866, 0.03, 0.6637], ["Al", 0.256, 0.8582, 0.7216], ["O", 0.2624, 0.7713, 0.9557], ["O", 0.951, 0.9656, 0.7557], ["O", 0.695, 0.5158, 0.8844], ["O", 0.7366, 0.086, 0.9598], ["Al", 0.1391, 0.219, 0.6115], ["N", 0.4053, 0.4861, 0.8913], ["O", 0.1606, 0.2254, 0.8121], ["N", 0.0322, 0.0996, 0.6152], ["Al", 0.0009, 0.0018, 0.5161], ["O", 0.5328, 0.1638, 0.5868], ["N", 0.5156, 0.3376, 0.7473], ["N", 0.1777, 0.63, 0.8926], ["O", 0.6623, 0.8457, 0.5543], ["Al", 0.2382, 0.6475, 0.7885], ["N", 0.2888, 0.11, 0.6055], ["O", 0.9836, 0.943, 0.4665], ["Al", 0.6851, 0.7168, 0.5153], ["Si", 0.6837, 0.195, 0.9307], ["O", 0.3871, 0.447, 0.6829], ["N", 0.0706, 0.006, 0.8271], ["Si", 0.7031, 0.7504, 0.7351], ["Si", 0.8049, 0.458, 0.9106], ["O", 0.7837, 0.5126, 0.9572], ["Al", 0.8078, 0.7718, 0.8332], ["Si", 0.8847, 0.2714, 0.7135], ["O", 0.81, 0.6682, 0.7136], ["N", 0.0255, 0.2034, 0.7183], ["Si", 0.6787, 0.5754, 0.8378], ["Al", 0.3427, 0.6389, 0.8753], ["O", 0.3165, 0.2524, 0.5438], ["Si", 0.9387, 0.838, 0.9248], ["N", 0.0917, 0.332, 0.5694]]}, "structure_after_r2scan": {"lattice_angstrom": [[10.88, 0.0, 0.0], [0.0, 10.88, 0.0], [0.0, 0.0, 32.216]], "sites_fractional": [["Si", 0.0153, 0.0022, 0.4201], ["Si", 0.2053, 0.2317, 0.4237], ["Si", 0.9896, 0.5211, 0.4151], ["Si", 0.2892, 0.7885, 0.4253], ["Si", 0.4708, 0.0047, 0.4144], ["Si", 0.706, 0.1922, 0.4258], ["Si", 0.5085, 0.5145, 0.4234], ["Si", 0.7096, 0.7277, 0.4231], ["Si", 0.1129, 0.3772, 0.3806], ["Si", 0.3537, 0.138, 0.377], ["Si", 0.129, 0.8651, 0.3809], ["Si", 0.3761, 0.6304, 0.382], ["Si", 0.619, 0.3618, 0.3861], ["Si", 0.8641, 0.1111, 0.3828], ["Si", 0.6076, 0.8716, 0.3802], ["Si", 0.8559, 0.6364, 0.3777], ["Si", 0.9882, 0.2454, 0.339], ["Si", 0.2449, 0.9968, 0.3367], ["Si", 0.0, 0.7486, 0.3375], ["Si", 0.2471, 0.5024, 0.3395], ["Si", 0.4964, 0.2499, 0.338], ["Si", 0.7425, 0.9917, 0.3382], ["Si", 0.4966, 0.7462, 0.336], ["Si", 0.7414, 0.4903, 0.3392], ["Si", 0.125, 0.125, 0.2955], ["Si", 0.375, 0.375, 0.2955], ["Si", 0.125, 0.625, 0.2955], ["Si", 0.375, 0.875, 0.2955], ["Si", 0.625, 0.125, 0.2955], ["Si", 0.875, 0.375, 0.2955], ["Si", 0.625, 0.625, 0.2955], ["Si", 0.875, 0.875, 0.2955], ["Si", 0.0, 0.0, 0.2533], ["Si", 0.25, 0.25, 0.2533], ["Si", 0.0, 0.5, 0.2533], ["Si", 0.25, 0.75, 0.2533], ["Si", 0.5, 0.0, 0.2533], ["Si", 0.75, 0.25, 0.2533], ["Si", 0.5, 0.5, 0.2533], ["Si", 0.75, 0.75, 0.2533], ["Si", 0.125, 0.375, 0.2111], ["Si", 0.375, 0.125, 0.2111], ["Si", 0.125, 0.875, 0.2111], ["Si", 0.375, 0.625, 0.2111], ["Si", 0.625, 0.375, 0.2111], ["Si", 0.875, 0.125, 0.2111], ["Si", 0.625, 0.875, 0.2111], ["Si", 0.875, 0.625, 0.2111], ["Si", 0.0, 0.25, 0.1689], ["Si", 0.25, 0.0, 0.1689], ["Si", 0.0, 0.75, 0.1689], ["Si", 0.25, 0.5, 0.1689], ["Si", 0.5, 0.25, 0.1689], ["Si", 0.75, 0.0, 0.1689], ["Si", 0.5, 0.75, 0.1689], ["Si", 0.75, 0.5, 0.1689], ["Si", 0.125, 0.125, 0.1266], ["Si", 0.375, 0.375, 0.1266], ["Si", 0.125, 0.625, 0.1266], ["Si", 0.375, 0.875, 0.1266], ["Si", 0.625, 0.125, 0.1266], ["Si", 0.875, 0.375, 0.1266], ["Si", 0.625, 0.625, 0.1266], ["Si", 0.875, 0.875, 0.1266], ["Si", 0.0089, 0.9954, 0.0828], ["Si", 0.2556, 0.2444, 0.0857], ["Si", 0.0015, 0.4971, 0.0834], ["Si", 0.2526, 0.7507, 0.0826], ["Si", 0.5045, 0.9974, 0.0831], ["Si", 0.7572, 0.2473, 0.0825], ["Si", 0.5032, 0.4985, 0.0857], ["Si", 0.7532, 0.7516, 0.0863], ["Si", 0.1342, 0.3689, 0.0442], ["Si", 0.3846, 0.1287, 0.0409], ["Si", 0.1375, 0.8769, 0.0359], ["Si", 0.3897, 0.6303, 0.0433], ["Si", 0.639, 0.3873, 0.0424], ["Si", 0.8897, 0.1239, 0.04], ["Si", 0.639, 0.8777, 0.042], ["Si", 0.8739, 0.6282, 0.0431], ["Si", 0.0435, 0.2245, 0.9989], ["Si", 0.256, 0.0257, 0.9927], ["Si", 0.9715, 0.7726, 0.0002], ["Si", 0.2745, 0.4857, 0.0067], ["Si", 0.4897, 0.2865, 0.0042], ["Si", 0.7793, 0.9867, 0.9969], ["Si", 0.5516, 0.72, 0.0024], ["Si", 0.7153, 0.5531, 0.0006], ["N", 0.774, 0.1938, 0.7471], ["O", 0.0139, 0.5735, 0.5574], ["N", 0.1621, 0.0147, 0.525], ["O", 0.3385, 0.0904, 0.7743], ["Al", 0.7758, 0.3639, 0.6491], ["Al", 0.0709, 0.9458, 0.6376], ["Si", 0.1524, 0.6607, 0.9417], ["N", 0.664, 0.2262, 0.6643], ["Al", 0.0104, 0.0173, 0.7103], ["Si", 0.8482, 0.233, 0.5128], ["O", 0.8881, 0.3846, 0.5191], ["Si", 0.0354, 0.1432, 0.834], ["O", 0.9933, 0.5723, 0.744], ["O", 0.3935, 0.786, 0.8896], ["N", 0.0324, 0.1768, 0.8867], ["Al", 0.1443, 0.6228, 0.6562], ["N", 0.4977, 0.9565, 0.8206], ["O", 0.586, 0.1036, 0.8941], ["Si", 0.3816, 0.8353, 0.939], ["O", 0.5559, 0.0108, 0.5119], ["N", 0.8691, 0.8747, 0.9747], ["O", 0.1126, 0.1139, 0.429], ["Si", 0.2911, 0.4038, 0.6418], ["Al", 0.4648, 0.5994, 0.7794], ["Si", 0.7808, 0.8622, 0.6539], ["Si", 0.2772, 0.221, 0.7874], ["O", 0.2123, 0.7293, 0.6854], ["Al", 0.1524, 0.2031, 0.5167], ["O", 0.9489, 0.7735, 0.8078], ["O", 0.7504, 0.0434, 0.8136], ["Al", 0.28, 0.9106, 0.4948], ["N", 0.6615, 0.8459, 0.6902], ["N", 0.8073, 0.5931, 0.8187], ["O", 0.1762, 0.3864, 0.8642], ["O", 0.1843, 0.5431, 0.9711], ["Si", 0.9076, 0.557, 0.7038], ["O", 0.3838, 0.3322, 0.6104], ["O", 0.2843, 0.5048, 0.5282], ["O", 0.9787, 0.1618, 0.5041], ["N", 0.3248, 0.5315, 0.7567], ["Si", 0.3834, 0.2062, 0.5836], ["N", 0.5773, 0.1024, 0.4372], ["Al", 0.7536, 0.9821, 0.7615], ["N", 0.2514, 0.2924, 0.7394], ["Si", 0.5282, 0.9372, 0.7017], ["O", 0.8786, 0.9313, 0.546], ["O", 0.6237, 0.6057, 0.4359], ["N", 0.2165, 0.5223, 0.6192], ["O", 0.7928, 0.6206, 0.5363], ["N", 0.4056, 0.8871, 0.7325], ["O", 0.6242, 0.717, 0.843], ["N", 0.853, 0.4104, 0.6983], ["Al", 0.0973, 0.0662, 0.9226], ["O", 0.567, 0.6654, 0.7438], ["O", 0.1718, 0.8765, 0.602], ["Al", 0.9206, 0.5471, 0.5122], ["O", 0.0918, 0.5629, 0.8184], ["N", 0.3641, 0.9047, 0.5458], ["Si", 0.5781, 0.1432, 0.4887], ["Al", 0.4366, 0.123, 0.9236], ["N", 0.8412, 0.4435, 0.6042], ["N", 0.8075, 0.2008, 0.6643], ["N", 0.918, 0.9352, 0.6681], ["N", 0.3656, 0.6853, 0.8191], ["N", 0.183, 0.292, 0.6563], ["N", 0.7319, 0.1997, 0.4815], ["Si", 0.5085, 0.874, 0.5296], ["Al", 0.476, 0.8009, 0.8411], ["O", 0.7335, 0.8228, 0.7698], ["N", 0.5109, 0.7943, 0.9602], ["Al", 0.9506, 0.6099, 0.7943], ["O", 0.3514, 0.2473, 0.9011], ["O", 0.9101, 0.2229, 0.8178], ["N", 0.3401, 0.9941, 0.9444], ["Al", 0.1606, 0.4866, 0.5668], ["Al", 0.3687, 0.6246, 0.4995], ["O", 0.8423, 0.8016, 0.887], ["N", 0.1395, 0.1191, 0.9748], ["N", 0.9495, 0.4419, 0.8907], ["Si", 0.9501, 0.2886, 0.9099], ["O", 0.8336, 0.2227, 0.5641], ["Si", 0.1479, 0.2539, 0.7045], ["Al", 0.8699, 0.0773, 0.632], ["Al", 0.6, 0.0788, 0.8389], ["Si", 0.4497, 0.9897, 0.7716], ["O", 0.4273, 0.4924, 0.4678], ["N", 0.3652, 0.9201, 0.4446], ["N", 0.3828, 0.3901, 0.9851], ["O", 0.4955, 0.2616, 0.4983], ["O", 0.7531, 0.769, 0.469], ["N", 0.5042, 0.7252, 0.5096], ["Al", 0.3096, 0.0357, 0.6575], ["N", 0.5403, 0.2439, 0.9526], ["N", 0.5604, 0.4899, 0.8088], ["N", 0.3768, 0.303, 0.8185], ["Si", 0.9202, 0.3498, 0.572], ["Al", 0.868, 0.6107, 0.5914], ["Si", 0.5253, 0.3421, 0.7992], ["N", 0.7852, 0.2857, 0.9126], ["O", 0.1506, 0.8085, 0.7674], ["Si", 0.0318, 0.8894, 0.7916], ["Si", 0.7743, 0.884, 0.5775], ["N", 0.584, 0.0381, 0.741], ["O", 0.9861, 0.6003, 0.6621], ["Al", 0.3573, 0.3527, 0.4987], ["N", 0.172, 0.9836, 0.6875], ["N", 0.6312, 0.2371, 0.8175], ["Si", 0.2427, 0.9711, 0.5706], ["N", 0.2248, 0.2836, 0.4722], ["Al", 0.4304, 0.3773, 0.932], ["O", 0.2577, 0.7399, 0.4759], ["Al", 0.6099, 0.2082, 0.7241], ["Si", 0.3677, 0.4042, 0.731], ["Si", 0.7743, 0.1954, 0.8007], ["O", 0.9858, 0.2968, 0.959], ["N", 0.7288, 0.9861, 0.6169], ["N", 0.8133, 0.7644, 0.6112], ["N", 0.0081, 0.7104, 0.9519], ["O", 0.9867, 0.5476, 0.464], ["Si", 0.0866, 0.5055, 0.8692], ["O", 0.0394, 0.9256, 0.9139], ["Si", 0.3225, 0.3582, 0.865], ["Al", 0.5927, 0.0971, 0.6286], ["N", 0.4738, 0.0171, 0.6601], ["Al", 0.2418, 0.8457, 0.7201], ["O", 0.2565, 0.7633, 0.9536], ["O", 0.9356, 0.9534, 0.7537], ["O", 0.6827, 0.5013, 0.8826], ["O", 0.7284, 0.0749, 0.9584], ["Al", 0.126, 0.2079, 0.61], ["N", 0.3965, 0.4768, 0.8888], ["O", 0.1468, 0.2148, 0.8095], ["N", 0.0199, 0.0872, 0.6123], ["Al", 0.9916, 0.9942, 0.5136], ["O", 0.5207, 0.1542, 0.5841], ["N", 0.5026, 0.3258, 0.7454], ["N", 0.1676, 0.6214, 0.8913], ["O", 0.652, 0.839, 0.5509], ["Al", 0.2281, 0.6325, 0.7889], ["N", 0.2766, 0.1001, 0.6037], ["O", 0.98, 0.9373, 0.4636], ["Al", 0.6742, 0.71, 0.5117], ["Si", 0.6752, 0.1857, 0.9304], ["O", 0.3736, 0.4362, 0.6815], ["N", 0.0587, 0.9969, 0.8245], ["Si", 0.6869, 0.737, 0.7305], ["Si", 0.7942, 0.449, 0.9098], ["O", 0.7728, 0.5083, 0.9554], ["Al", 0.7993, 0.7557, 0.8365], ["Si", 0.8724, 0.2584, 0.7117], ["O", 0.7931, 0.6546, 0.7079], ["N", 0.013, 0.1893, 0.7149], ["Si", 0.6672, 0.5627, 0.8366], ["Al", 0.3329, 0.6307, 0.8746], ["O", 0.3064, 0.2453, 0.5423], ["Si", 0.9321, 0.8305, 0.9259], ["N", 0.0798, 0.3228, 0.5679]]}, "definitions": "The barrier for holes is the channel's valence edge less the insulator's, and that for electrons is the insulator's conduction edge less the channel's. By our own rule, the glass's valence edge passes over one filled level for every 20 anions, which in oxides usually puts it 0.2 to 0.7 eV under the highest, and with nitrogen can put it further. Its conduction edge passes over up to as many empty levels that are spread over fewer than ten atoms.", "run_times": ["r²SCAN and HSE06 on the channel's crystal in our DFT code (8 atoms): 26 s on 16 vCPUs (Intel Xeon).", "melt, quench and vibrations of the glass with PET-MAD, 6 runs (125 atoms): 3,149 to 3,242 s each on 4 vCPUs (AMD EPYC).", "r²SCAN relaxation of the glass in our DFT code, 6 runs (125 atoms): 119 to 479 s each on 16 vCPUs (AMD EPYC).", "levels of the glass in our DFT code, once with HSE06 and twice with dielectric-dependent PBE0, 6 runs (125 atoms): 176 to 347 s each on 16 vCPUs (AMD EPYC, Intel Xeon).", "melt and quench of the insulator on the channel with PET-MAD, 10 runs (245 atoms): 767 to 2,510 s each on 16 vCPUs (AMD EPYC, Intel Xeon).", "r²SCAN relaxation of the stack in our DFT code, 10 runs (245 atoms): 85 to 285 s each on 16 vCPUs (AMD EPYC, Intel Xeon)."]}